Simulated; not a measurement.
{"film": "amorphous Ga–Zn oxide (Ga:Zn = 2:1)", "defect": "an added O₂ molecule", "series": "O₂ molecules in amorphous Ga–Zn oxide (Ga:Zn = 2:1), from site to site", "method": "Plane-wave PAW DFT in our DFT code, at the one k-point (¼, ¼, ¼) and at the film's own fixed lattice. r²SCAN found the structures, with the middle of a smooth cutoff at 330 eV in the searches and then at 540 eV. HSE06, DD-PBE0 and HISS are single points at those structures, at 510 eV. DD-PBE0 has 1/ε∞ = 0.313 of exact exchange, by the film's calculated ε∞, and HISS is a double range-separated hybrid. An even number of electrons was relaxed without spin, and then tested for a lower magnetic state in r²SCAN, but not in the hybrids. \"HSE06, relaxed\" is no single point, but has each structure converged again in HSE06. At each charge DFT relaxed starting structures about the site. Where a first round of those gave a form of the wanted sort, with an even number of electrons, a learned potential proposed more. The lowest form of that sort was taken, which needn't be the lowest in the cell. Where hops were searched, it then settled, step by step, into any lower minimum that it reaches with its charge kept, either over less than 0.2 eV or, if that minimum is no hop away, by a way no higher than its lowest hop. The film wasn't annealed about it. The two added O stay bonded: as a molecule at 0, a superoxide at −1 and a peroxide at −2. Unlike other even forms, the molecule was relaxed with spin, as a triplet, and has to keep at least 1.4 of its spin of 2 on its own atoms. Two separate added O may lie lower, and so may the charge −4, as two oxide ions. The first starts lay within about 3.5 Å of the chosen O, and were followed wherever they relaxed to. No dispersion correction was added, which would lower a molecule's energy in the film. Its turning and rattling are treated as harmonic vibrations, which is crude in a wide void. A formation energy has the Fermi level at the same method's conduction edge, counts O from ½O₂ at rest, and has Kumagai and Oba's correction for a charge's images. A level (q/q′) is the Fermi level at which those charges' lowest forms tie. Unless they say otherwise, levels are counted from the same method's conduction edge in the perfect cell, with its atoms at rest, so a positive one is in the band. The valence edge is that cell's highest filled level, and a level under it means that the holes would rather be in the band. Two charges' forms may lie at different places, and what is calculated from both then includes the energy of that move. The edges are from a 2×2×2 mesh through Γ. Electrons that spread over more than a quarter of the atoms are the band's, and give no value. Atoms' charges and spins, lengths and harmonic wavenumbers are r²SCAN's, the last with all but the defect's own atoms held. A free energy adds the ideal gases, those atoms' modes and an O₂'s spin states, less the chosen O's three modes for each O of the film that those atoms include or replace, and no other change in the film's vibrations or edges. To see whether the glass itself had relaxed, each of r²SCAN's forms was undone and relaxed, which can miss a gain. A form one hop away wasn't, and may include one. It's the end of a hop that was recorded, and others may end lower. In, Ga and Zn count as bonded to O, F or N within 2.65, 2.35 and 2.5 Å, and to Cl within 0.35 more. Two anions are bonded within 2.1 Å, or 2.3 with Cl. A metal's count of O leaves out an added O₂. Its bond to O is broken or made if it passes that length by 0.15 Å on both sides. Coordinates are in Å from the middle of the defect's anions, or from the O that has most of a lone hole, as are a form's distances to the chosen site and to other forms. The film's change leaves out any atom that is added or taken out, with its bonds.", "film's_making": "The film is modelled by 8 cubic, periodic and stoichiometric cells of 168 atoms, with no surface and no hydrogen of their own. A learned potential cooled each from a melt, at 10 K/ps from 1,900 to 700 K, at no pressure. r²SCAN relaxed the cells to zero pressure, though a cube keeps a shear stress of about 1 GPa, and aged them: it put a vacancy (neutral, and +2) or a proton at each O, or a hydride beside each metal atom, relaxed, undid that and relaxed again, and kept any form that was over 0.04 eV lower with no O–O or metal–metal bond. A wider search can still find lower ones. A sputtered or ALD film isn't made so, and its structure may differ.", "known_errors": "At 30 sites of ten such defects in three compositions, r²SCAN's search was repeated with up to twice the starts and other random shakes. Of their 55 forms, 51 kept their energy within 0.05 eV. The other four differed by 0.3 to 0.5 eV (20 to 35% of r²SCAN's mean gap), two each way, so a search can miss a lower form. In cells four times as large, relaxed again in r²SCAN at the lower cutoff and with no new search, 55 formation energies moved by 0.13 eV, and 39 levels by 0.12 (root mean squares; both about 9% of that gap). Those of charged added O, of two holes and of two trapped electrons moved by up to 0.5. At the same structures, 16 r²SCAN levels differed in VASP by 0.04 eV, and 47 formation energies by 0.08 (root mean squares; 3 and 6% of that gap). From each method's conduction edge, 27 two-electron levels of added O, and of N, F or Cl in an O's place, lay on average 0.60 eV higher in r²SCAN than in the RPA with G₀W₀'s edge, and 0.42 higher in HSE06 (20 and 14% of G₀W₀'s gap). DD-PBE0's and HISS's differed from the RPA's by 2 and 4% of it (root mean squares).", "lab_check": "No energy or level of this defect in an amorphous film was compared with a measurement, so those and their trends with composition are unchecked. We found no sound measured energy of a peroxide of In, Ga or Zn. In crystals, the enthalpies of making Li₂O₂, SrO₂ and BaO₂ from their metals' oxides and O₂ were compared with measured ones, at 298 K and with r²SCAN's harmonic modes. HSE06's were too high by 0.29 eV for each added O (a root mean square; 49% of their size), which misses our bar of 0.2 eV, DD-PBE0's by 49%, HISS's by 41% and r²SCAN's by 27%. HSE06's changes between metals were off by 17% of the measured changes, within our bar of 50%. HSE06's gap of amorphous InGaZnO₄ is 21% under measured ones, and DD-PBE0's and HISS's are 8 to 9% over.", "cell": {"atoms": "Ga48 Zn24 O96", "side_Å": 12.69, "film's_density_g/cm³": 5.08}, "site": "cell 3, site 163, an O that was chosen beside its cell's widest void", "cell's_gap_eV": {"r²SCAN": 1.63, "HSE06": 2.83, "DD-PBE0": 4.18, "HISS": 3.8, "HSE06, relaxed": 2.89}, "calculated_static_permittivity_in_the_correction": 10.4, "charges": [{"charge": "0", "starting_structures": "28, of which 3 shared their charge with a band, or had another spin on the molecule", "it_is": "a triplet O₂ molecule", "bonds": ["O–O at 1.208 Å"], "its_anions": [{"atom": "O", "its_metals_(and_how_many_O_each_has)": "Zn at 2.34 Å (4 O)", "Bader_charge_e": -0.08, "spin": 0.9}, {"atom": "O", "its_metals_(and_how_many_O_each_has)": "none", "Bader_charge_e": -0.03, "spin": 0.93}], "from_the_chosen_site_Å": 2.82, "film's_change": {"furthest_move": "O by 0.74 Å", "move_over_0.5_Å": "1 O and 1 Zn", "bonds_broken": "1 Zn–O", "bonds_made": "1 Zn–O"}, "its_own_atoms'_wavenumbers_cm⁻¹": [1557, 265, 209, 142, 118, 112], "formation_energy_eV": {"r²SCAN": 0.74, "HSE06": 1.19, "DD-PBE0": 1.14, "HISS": 1.09, "HSE06, relaxed": 1.18}, "to_add_for_a_free_energy_eV": {"against": "0.2 bar of O₂", "100 °C": 0.64}}, {"charge": "−1", "starting_structures": "14, of which 1 shared their charge with a band, or had another spin on the molecule", "it_is": "a superoxide ion", "bonds": ["O–O at 1.326 Å"], "its_anions": [{"atom": "O", "its_metals_(and_how_many_O_each_has)": "none", "Bader_charge_e": -0.32, "spin": 0.56}, {"atom": "O", "its_metals_(and_how_many_O_each_has)": "Zn at 2.02 Å (3 O), Zn at 2.10 Å (3 O)", "Bader_charge_e": -0.49, "spin": 0.36}], "from_the_chosen_site_Å": 3.06, "film's_change": {"furthest_move": "O by 0.82 Å", "move_over_0.5_Å": "1 O"}, "its_own_atoms'_wavenumbers_cm⁻¹": [1179, 456, 247, 211, 170, 147], "highest_filled_Kohn–Sham_level,_where_it's_over_the_valence_edge_and_lies_at_the_defect,_from_the_conduction_edge_eV": {"r²SCAN": -0.99, "HSE06": -2.33, "DD-PBE0": -3.74, "HISS": -3.48, "HSE06, relaxed": -2.17}, "formation_energy_eV": {"r²SCAN": -0.12, "HSE06": 0.02, "DD-PBE0": -0.58, "HISS": -0.56, "HSE06, relaxed": -0.01}, "of_which_the_images'_correction_in_r²SCAN_eV": 0.14, "to_add_for_a_free_energy_eV": {"against": "0.2 bar of O₂", "100 °C": 0.69}}, {"charge": "−2", "starting_structures": "40", "it_is": "a peroxide ion", "bonds": ["O–O at 1.481 Å"], "its_anions": [{"atom": "O", "its_metals_(and_how_many_O_each_has)": "Ga at 2.10 Å (4 O), Ga at 2.18 Å (5 O)", "Bader_charge_e": -0.72}, {"atom": "O", "its_metals_(and_how_many_O_each_has)": "Zn at 1.96 Å (3 O), Zn at 1.98 Å (3 O)", "Bader_charge_e": -0.72}], "from_the_chosen_site_Å": 3.54, "film's_change": {"furthest_move": "O by 1.19 Å", "move_over_0.5_Å": "2 O and 1 Zn", "bonds_broken": "1 Zn–O", "bonds_made": "1 Ga–O"}, "atoms_within_3.5_Å_xyz": "O 0.06 0.46 0.58; O -0.06 -0.46 -0.58; Zn 1.42 0.03 -1.80; Zn -1.68 -1.36 -1.23; Ga 1.39 2.08 0.45; O 1.17 1.87 -1.42; Ga -1.41 1.82 1.42; Ga -0.54 2.45 -1.61; O -1.70 0.32 2.61; O -2.92 1.10 0.37; O 0.44 2.36 2.03; O -0.03 -2.11 2.33; O 2.92 0.98 0.73; Ga -0.14 -0.42 3.19; O -2.48 -2.16 0.40; O -1.30 3.09 -0.06; O -1.82 1.46 -2.51; Ga 2.85 -0.45 1.86; O 2.46 -2.12 1.18", "its_own_atoms'_wavenumbers_cm⁻¹": [858, 555, 403, 313, 288, 174], "highest_filled_Kohn–Sham_level,_where_it's_over_the_valence_edge_and_lies_at_the_defect,_from_the_conduction_edge_eV": {"r²SCAN": -0.77, "HSE06": -1.98, "DD-PBE0": -3.35, "HISS": -3.02, "HSE06, relaxed": -1.84}, "formation_energy_eV": {"r²SCAN": -0.63, "HSE06": -0.65, "DD-PBE0": -1.74, "HISS": -1.49, "HSE06, relaxed": -0.71}, "of_which_the_images'_correction_in_r²SCAN_eV": 0.56, "to_add_for_a_free_energy_eV": {"against": "0.2 bar of O₂", "100 °C": 0.76}}], "between_the_charges'_forms_in_r²SCAN_Å": {"0 and −1": 0.5, "0 and −2": 0.9, "−1 and −2": 0.5}, "levels_from_the_conduction_edge_eV": {"(0/−2)": {"r²SCAN": -0.68, "HSE06": -0.92, "DD-PBE0": -1.44, "HISS": -1.29, "HSE06, relaxed": -0.94}, "(0/−1)": {"r²SCAN": -0.86, "HSE06": -1.17, "DD-PBE0": -1.73, "HISS": -1.65, "HSE06, relaxed": -1.18}, "(−1/−2)": {"r²SCAN": -0.51, "HSE06": -0.67, "DD-PBE0": -1.16, "HISS": -0.93, "HSE06, relaxed": -0.7}}, "correlation_energy_U,_the_second_electron's_level_less_the_first's_eV": {"r²SCAN": 0.35, "HSE06": 0.5, "DD-PBE0": 0.57, "HISS": 0.71, "HSE06, relaxed": 0.49}, "stablest_of_these_charges_at_the_conduction_edge,_before_any_hop": {"r²SCAN": "−2", "HSE06": "−2", "DD-PBE0": "−2", "HISS": "−2", "HSE06, relaxed": "−2"}, "those_methods_agree_on_it": true, "notes": ["At charge 0, the film doesn't go back once the defect is undone, but in r²SCAN stays 0.07 eV over where it began."], "note_on_the_runs": "A run of rough relaxations has up to four, with the time of all and the steps of the longest.", "run_times": ["rough r²SCAN relaxations of a search, in our DFT code, 7 runs (170 atoms): 630 to 1,451 s each on 8 vCPUs (AMD EPYC, Intel Xeon).", "rough r²SCAN relaxations of a search, in our DFT code, 29 runs (168 to 170 atoms): 66 to 1,935 s each on 4 vCPUs (AMD EPYC, Intel Xeon).", "relaxations with a learned potential, and not DFT, 2 runs (170 atoms): 6 to 8 s each on one shared H100.", "r²SCAN relaxation and single point, in our DFT code (170 atoms): 781 s on 16 vCPUs (Intel Xeon).", "single points in HSE06, DD-PBE0, HISS, with the search for lower states, in our DFT code, 4 runs (168 to 170 atoms): 39 to 140 s each on one H100.", "HSE06 relaxation and single point, in our DFT code, 4 runs (168 to 170 atoms): 20 to 74 s each on one H100.", "r²SCAN force constants by finite differences, in our DFT code, 4 runs (168 to 170 atoms): 247 to 1,355 s each on 8 vCPUs (AMD EPYC, Intel Xeon).", "r²SCAN relaxation and single point, in our DFT code, 4 runs (168 to 170 atoms): 227 to 594 s each on 8 vCPUs (AMD EPYC, Intel Xeon).", "the molecule O₂ in each method, in our DFT code (2 atoms): 43 s on one H200.", "single points in r²SCAN, HSE06, DD-PBE0, HISS, with the search for lower states, in our DFT code (168 atoms): 125 s on one H100.", "single points in HSE06, with the search for lower states, in our DFT code (168 atoms): 35 s on one H100."]}